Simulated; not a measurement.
{"formula": "Sc3MoAl8", "space_group": "R3m", "property": "Bader charges", "method": {"name": "r²SCAN, with Bader's analysis of the density", "program": "our DFT code", "known_error": "In our tests on over 100 crystals, our DFT code's and VASP's mean charges of an element differed by 0.01 e in the median, and by about 0.3 e at most, in perchlorates, where our DFT code's match a calculation with all the electrons."}, "notes": ["Sites are numbered by element in the order of the structure's list, and are given only where an element's atoms differ by 0.05 e or more.", "A Bader charge is not an oxidation state: in a salt it's usually smaller, and in an alloy it also counts how the atoms share the space.", "Our own script averages the atoms' charges, and gives any maximum of the density on a bond between two like atoms of a non-metal or metalloid to those atoms.", "Electrons between the atoms, as in an electride, count as an atom's unless the density has a maximum there."], "values": {"mean_charges_e": {"Sc": 1.38, "Mo": -0.53, "Al": -0.45}, "charges_of_unlike_sites_e": {"Sc1": 1.43, "Sc2": 1.33, "Sc3": 1.37, "Al1": -0.52, "Al2": -0.52, "Al3": -0.38, "Al4": -0.47}, "mean_basin_volumes_Å3": {"Sc": 12.2, "Mo": 23.0, "Al": 18.0}}, "structure": {"cell": {"a": 5.232, "c": 25.781}, "sites": [["Sc", "3a", 0, 0, 0], ["Sc", "3a", 0, 0, 0.1259], ["Sc", "3a", 0, 0, 0.5048], ["Mo", "3a", 0, 0, 0.6251], ["Al", "3a", 0, 0, 0.3138], ["Al", "3a", 0, 0, 0.8142], ["Al", "9b", 0.166, 0.834, 0.8992], ["Al", "9b", 0.1672, 0.8328, 0.3953]], "relaxed_in": "r²SCAN", "starting_structure": "a calculated one from the Alexandria database"}, "ground_state": {"method": "r²SCAN", "program": "our DFT code", "energy_above_hull_meV_per_atom": 71, "magnetic_order": "none"}, "run_times": {"this_property": ["Our DFT code, r²SCAN single point with Bader charges (12 atoms, 500 k-points): 45 s on 4 vCPUs (AMD EPYC)."]}}